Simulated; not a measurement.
{"formula": "Sr2YbNbO6", "space_group": "P2_1/c", "property": "relaxed structure and ground state", "method": {"name": "r²SCAN+D3", "program": "dft", "in_general": "The crystal is relaxed with density functional theory in a plane-wave PAW code, using r²SCAN+D3, with spin. That is r²SCAN, a meta-GGA functional, with the D3(BJ) correction for dispersion forces. DFT starts from a learned potential's guess (PET-MAD or PET-OMat) where that lies near the starting structure, and from the starting structure too where the guess goes far. A few collinear magnetic orders are tried wherever a moment survives, and the relaxation keeps the starting symmetry unless such an order lowers it. All this is at 0 K, for perfectly ordered crystals, without zero-point energy, spin–orbit coupling or a Hubbard U. D3 adds an attraction between pairs of atoms, whose strength goes by their elements and their numbers of neighbours. It is used with Becke–Johnson damping and without its three-body term. D4 has one, but its pair terms differ too, since they depend on charges and have other fitted numbers. In the binding between layers, chains or molecules, that difference outweighed the triples in about half of 38 crystals that we compared. For some elements the pairs' strength can change abruptly with the number of neighbours, which put steps of up to 75 meV per atom in the energies of their measured crystals as we scaled the cells. Such steps turned up with Cr, Mn, Fe, Co, Ni, Ge, Mo, Tc, Ru, Pd, In, Sn, W, Re, Tl and Pb, though seldom with some of them.", "caveats": ["r²SCAN binds trivalent Yb too weakly, by about 0.6 eV for each Yb atom beyond its usual error, and divalent YbCl₂ by 0.4, in our tests against measurement. It also puts Yb's filled 4f levels too high, which narrows the gap of a compound of divalent Yb or closes it."]}, "notes": ["r²SCAN binds trivalent Yb too weakly, by about 0.6 eV for each Yb atom beyond its usual error, and divalent YbCl₂ by 0.4, in our tests against measurement. It also puts Yb's filled 4f levels too high, which narrows the gap of a compound of divalent Yb or closes it."], "caution": "Some of these results are doubtful; see the notes after them.", "values": {"volume_Å3_per_atom": 13.7, "density_g_per_cm3": 6.51, "formation_energy_eV_per_atom": -3.343, "band_gap_eV": 0.97, "least_direct_gap_eV": 1.07, "magnetic_order": "antiferromagnetic", "net_spin_moment_μB_per_formula_unit": 0.0, "largest_atomic_spin_moment_μB": 0.94}, "structure": {"cell": {"a": 5.77, "b": 5.815, "c": 9.982, "beta": 125.1}, "sites": [["Sr", "4e", 0.2572, 0.0338, 0.7498], ["Yb", "2a", 0, 0, 0], ["Nb", "2d", 0.5, 0, 0.5], ["O", "4e", 0.1856, 0.0221, 0.263], ["O", "4e", 0.2657, 0.702, 0.0389], ["O", "4e", 0.344, 0.2254, 0.0432]], "relaxed_in": "r²SCAN+D3", "starting_structure": "a measured one from the Crystallography Open Database", "before_relaxation": {"space_group": "P2_1/c", "cell": {"a": 5.791, "b": 5.822, "c": 10.031, "beta": 125.13}, "sites": [["Sr", "4e", 0.2549, 0.0271, 0.7489], ["Yb", "2a", 0, 0, 0], ["Nb", "2d", 0.5, 0, 0.5], ["O", "4e", 0.192, 0.015, 0.262], ["O", "4e", 0.265, 0.699, 0.035], ["O", "4e", 0.338, 0.227, 0.037]]}}, "measured": ["Measured at 295 K: a = 5.791 Å, b = 5.822 Å, c = 10.031 Å and β = 125.13° (Yang et al., Acta Crystallographica B, 1999; COD 2003132). The relaxed volume is 0.9% smaller. In the measured cell, the relaxed fractional coordinates put every atom within 0.06 Å of its measured place."], "notes_on_the_results": {"notes": ["Relaxed Sr₂YbNbO₆: space group P2_1/c, 20 atoms in the primitive cell, 13.70 Å³ per atom, 6.51 g/cm³", "Neighbours: Sr has 10 O (8 at 2.50 to 2.90 and 2 at 3.27 to 3.31 Å) [2 more O at 3.45 to 3.48 Å]. Yb has 6 O at 2.20 Å [YbO₆ octahedron]. Nb has 6 O (4 at 1.99 and 2 at 2.00 Å) [NbO₆ octahedron]. O1 has 1 Nb at 1.99 Å, 1 Yb at 2.20 Å and 4 Sr (2 at 2.50 to 2.63 and 2 at 3.27 to 3.31 Å). O2 has 1 Nb at 1.99 Å, 1 Yb at 2.20 Å and 3 Sr (1 at 2.54, 1 at 2.78 and 1 at 2.89 Å). O3 has 1 Nb at 2.00 Å, 1 Yb at 2.20 Å and 3 Sr (1 at 2.52, 1 at 2.77 and 1 at 2.90 Å). The shortest Sr–Yb distance is 3.39 Å and Sr–Nb 3.40 Å.", "Formation energy: −3.343 eV per atom, from fcc Sr (space group Fm-3m, ferromagnetic in r²SCAN+D3, unlike the real metal; the moments lower it by about 8 meV per atom), fcc Yb (space group Fm-3m), bcc Nb (space group Im-3m) and O₂ molecules.", "Magnetism: antiferromagnetic, with no net moment. Spins are opposed in 2/3 of the Yb–Yb pairs at 5.77 Å and in half at 5.79 Å. The spins form alternating (1 1 −1) layers, 4.1 Å apart. The moments within atomic spheres, whose radii are about 0.4 of each atom's shortest bond and so grow with it, are Yb ±0.94 μB.", "This is the lowest state found from nine collinear starts. On the structure relaxed from parallel spins, rougher runs with fewer k-points give the states these energies in meV per Yb, by the share of Yb–Yb pairs that are opposed: none at 5.75 Å, all at 5.77 Å, all at 5.80 Å and none at 5.83 Å, −6.4; none at 5.75 Å, half at 5.77 Å, half at 5.80 Å and all at 5.83 Å, −6.3; this order (all at 5.75 Å, half at 5.77 Å, half at 5.80 Å and all at 5.83 Å), −6.2; all at 5.75 Å, half at 5.77 Å, half at 5.80 Å and none at 5.83 Å, −5.9; parallel, 0. With each relaxed and with the full k-points, this state lies 7.3 meV per Yb below parallel spins. The order that is lowest in the list has no final run to set against this one, so the pattern of the opposed spins is in doubt. The list leaves out further states, from −0.8 up.", "Band gap (r²SCAN+D3): 0.97 eV, indirect. The least direct gap is 1.07 eV. That is in the zone of the magnetic cell, which is twice as large as the crystal's primitive cell and folds its bands."], "on_the_method": {"caveats": ["The order that is lowest in the list has no final run to set against this one, so the pattern of the opposed spins is in doubt."]}}, "run_times": {"this_calculation": ["r²SCAN+D3 single point, 3 runs (20 atoms): from 29 s (48 k-points, light settings) to 4.0 min (36 k-points, spin-polarised) on 4 vCPUs (Intel Xeon), summing to 6.0 min.", "r²SCAN+D3 single point, 13 runs (spin-polarised): from 23 s (20 atoms, 60 k-points, light settings) to 11 min (40 atoms, 96 k-points) on 16 vCPUs, summing to 31 min.", "r²SCAN+D3 relaxation, 4 runs (spin-polarised): from 4.7 min (20 atoms, 72 k-points, 8 steps) to 8.8 min (40 atoms, 96 k-points, 5 steps) on 16 vCPUs, summing to 30 min.", "r²SCAN+D3 single point with band energies, with its SCF unconverged, 2 runs (40 atoms, 96 k-points, spin-polarised): 5.5 min (bands at 52 k-points) and 8.2 min (bands at 146 k-points) on 16 vCPUs.", "r²SCAN+D3 single point with band energies, 2 runs (40 atoms, 96 k-points, spin-polarised): 4.3 min (bands at 146 k-points) and 11 min (bands at 52 k-points) on 32 vCPUs.", "s-dftd3, D3 dispersion energies at several volumes (20 atoms): 1 s on 4 vCPUs (AMD EPYC).", "Together these used 29 vCPU-hours."]}}